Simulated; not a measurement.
{"material": "amorphous SiO₂/largely crystalline HfO₂ with an oxide layer of 75% Zr and 25% Hg", "family": "dipole layers between amorphous silica and largely crystalline hafnia", "design": {"dopant": "Zr", "codopant": "Hg", "share": 25}, "added_cations_1e14_per_cm2": {"Hg": 1.81, "Zr": 5.44}, "method": "Learned potentials made this structure. NEP89 quenched the two films, and PET-MAD relaxed them, and then, with every mass set to 25 u, melted the middle of the stack at 5000 K, held it at 3200 K for 4.5 ps, cooled it to 1400 K in 9 ps and then to 100 K, and relaxed it. r²SCAN at 500 eV (PAW, Γ point, dipole correction) then relaxed it for up to 12 steps, towards 0.12 eV/Å. Atoms tagged 0 stayed where the potentials put them, and those tagged 2 moved as one body. The undoped stacks' and crystalline oxides' values were calculated beforehand in the DFT code, with the same PAW files. A threshold shift is the vacuum step of a blank, which is the same stack with a layer of HfO₂, less this stack's.", "check_against_measurements": "This method missed its check: for six elements, differences between mean shifts were 0.32 V off, where 0.25 was allowed and predicting no change gives 0.44. That supports a large change's direction, and not its size. The other quantities are unchecked. No measured shift was compared for Hg. No measured shift was compared for Zr.", "limits": "There is no silicon channel, gate metal or fixed charge, and the layer was put at the interface by hand. The potentials have no explicit long-range electrostatics. PET-MAD's energies favour large dipoles more than r²SCAN's do, so it probably exaggerates differences between layers. The slab's free faces can set its gap. The melt's height is fixed by an assumed volume for each oxide, which the added thickness mostly repeats.", "note": "This is one small glass. Its step scatters from glass to glass by 0.6 to 1.2 V, depending on the layer, so only the mean of many is a prediction. A state's shares are as the DFT code divides it among the atoms, and another division would give other shares.", "zero_of_the_shifts": "The blank only adds HfO₂ to HfO₂, which should shift nothing, yet its vacuum step lies 0.26 ± 0.05 V from that of the stack with no layer, for an unknown cause. So the zero of these shifts is unsure by about that much, and those from the blank were mostly more negative than the measured ones.", "threshold_shift_of_all_cells_V": {"mean": -0.465, "standard_error": 0.078, "cells": 104, "mean_from_the_stack_with_no_layer": -0.166}, "r2SCAN": {"vacuum_step_hafnia_less_silica_eV": -0.701, "slab_gap_eV": 1.94, "highest_filled_state_shares": {"O": 0.95, "Si": 0.0, "Hf": 0.05, "Zr": 0.0, "Hg": 0.0}, "lowest_empty_state_shares": {"O": 0.53, "Si": 0.02, "Hf": 0.02, "Zr": 0.01, "Hg": 0.42}, "threshold_shift_V": -0.925, "largest_force_left_eV_per_angstrom": 1.463, "dopants": {"Hg": {"effective_coordination_number": 2.57, "oxygen_bond_angstrom": 2.142, "share_of_its_oxygens_on_Si": 0.75, "share_of_its_oxygens_on_Hf": 0.25}, "Zr": {"effective_coordination_number": 5.14, "oxygen_bond_angstrom": 2.083, "share_of_its_oxygens_on_Si": 0.33, "share_of_its_oxygens_on_Hf": 0.59}}, "Si_O_Si_bridges": 42, "oxygens_on_one_Si": 12, "O_O_bonds": 0}, "structure_from_the_learned_potentials": {"cell_angstrom": [10.5, 10.5, 29.0], "elements": "O Si O O O O O O O O O O O Si Si Si O O Si Si O O O O Si Si O Si Si O Si O Si O O O O Si O Si Si O O O Si O O O O O Si O O O O O O O Si O Si O Si O O Si Si Si Si O O O O Hf O O O Hf O O O Hf O O Hf O O Hf Hf O O Hf O O O O Hf O O O O Hf Hf O Hf O Hf Hf O Hf O O O Hf O O Hf O O Hf O O O Hf Hf O Hf O O O O Hf Hf O O Hf O O O O O Hf O O Zr O O O O Hg Zr O O O Zr Zr O O O O Hg Zr O O O Zr", "tags": "1001100011101111001100100000111001101100011111010110100111100001110011001211212221112211222111111221212222212112122211212211211122122112211122211111111111111111111111", "positions_angstrom": [[8.046, 9.119, 12.568], [8.002, 7.991, 6.009], [7.133, 3.147, 7.38], [7.973, 6.499, 9.4], [1.073, 6.426, 10.344], [8.863, 3.274, 5.472], [6.727, 7.056, 5.622], [1.797, 2.548, 8.459], [10.243, 7.717, 12.26], [8.909, 7.107, 18.2], [3.541, 5.89, 10.863], [3.029, 1.208, 6.545], [2.966, 8.143, 9.673], [7.343, 10.182, 13.664], [9.049, 4.235, 12.925], [3.396, 5.846, 12.473], [7.755, 9.486, 5.347], [6.931, 1.698, 5.123], [3.726, 3.346, 14.135], [0.6, 3.165, 14.857], [6.109, 5.636, 7.755], [7.339, 0.576, 7.483], [0.27, 2.168, 10.62], [2.779, 5.827, 8.361], [5.842, 5.8, 6.168], [6.678, 1.872, 8.25], [9.803, 2.257, 7.928], [6.895, 0.259, 5.925], [4.421, 8.861, 9.48], [1.807, 6.211, 12.856], [0.508, 6.344, 11.856], [10.271, 7.116, 8.14], [10.006, 3.238, 6.609], [2.401, 0.684, 11.606], [5.295, 2.704, 11.335], [5.298, 10.439, 5.927], [3.898, 1.809, 13.734], [6.664, 3.413, 10.859], [10.113, 4.796, 7.055], [2.876, 5.554, 6.761], [8.895, 7.682, 8.798], [7.17, 2.303, 9.727], [7.829, 3.606, 12.013], [6.324, 0.55, 12.764], [9.364, 8.954, 11.646], [8.567, 5.113, 14.195], [8.03, 8.326, 7.594], [6.243, 4.882, 10.246], [1.516, 6.285, 6.176], [6.407, 9.761, 14.956], [0.948, 0.65, 10.965], [4.183, 9.732, 8.092], [8.682, 0.305, 14.374], [0.881, 2.665, 5.96], [4.234, 6.1, 6.037], [9.128, 8.687, 10.054], [0.519, 1.698, 15.59], [4.788, 9.899, 10.64], [2.582, 6.584, 9.768], [3.01, 3.944, 6.567], [10.464, 6.344, 6.716], [6.355, 4.455, 5.353], [4.367, 0.51, 7.13], [9.958, 5.144, 11.93], [0.801, 0.27, 9.325], [6.387, 6.176, 9.257], [2.219, 2.569, 6.879], [7.271, 3.165, 5.767], [0.446, 1.852, 9.02], [5.497, 7.56, 9.424], [9.401, 7.14, 5.71], [5.075, 1.674, 8.033], [7.74, 2.006, 20.071], [9.039, 9.942, 23.449], [4.867, 3.951, 15.093], [2.438, 9.758, 17.954], [5.539, 8.479, 22.056], [7.216, 8.37, 18.533], [2.039, 0.702, 21.869], [2.04, 3.227, 22.057], [7.29, 0.736, 23.825], [9.22, 0.543, 16.24], [9.314, 4.448, 18.116], [1.815, 1.756, 18.121], [7.288, 7.36, 22.345], [3.788, 5.986, 23.817], [7.546, 9.619, 19.971], [3.816, 2.914, 18.461], [2.04, 9.944, 23.45], [3.79, 8.794, 23.877], [9.037, 0.696, 21.866], [8.977, 0.442, 19.761], [7.184, 4.566, 19.549], [7.266, 4.243, 16.609], [3.703, 4.512, 19.996], [7.286, 7.017, 20.204], [7.432, 2.907, 18.211], [3.79, 0.736, 23.82], [2.04, 8.477, 22.058], [3.574, 9.627, 20.157], [5.54, 5.953, 21.864], [2.034, 5.742, 19.8], [3.789, 2.111, 22.35], [9.039, 3.222, 22.061], [5.539, 4.696, 23.446], [7.286, 3.546, 23.876], [3.788, 7.362, 22.347], [9.021, 5.737, 19.754], [7.288, 8.794, 23.872], [3.854, 8.46, 18.669], [3.472, 1.902, 20.138], [0.291, 3.543, 23.876], [7.365, 1.398, 16.562], [5.54, 9.945, 23.449], [9.041, 8.473, 22.058], [0.287, 5.984, 23.826], [0.327, 3.135, 18.672], [3.739, 7.039, 20.208], [9.043, 5.946, 21.865], [2.072, 0.407, 19.786], [2.034, 5.95, 21.867], [3.79, 3.546, 23.875], [1.957, 4.406, 18.028], [2.179, 0.487, 16.377], [0.289, 7.357, 22.351], [0.255, 7.066, 20.095], [5.456, 5.626, 19.741], [3.786, 9.968, 15.64], [0.29, 8.793, 23.877], [7.289, 5.987, 23.817], [0.399, 9.799, 16.501], [2.039, 4.694, 23.449], [7.288, 2.109, 22.351], [0.259, 9.8, 19.506], [5.492, 7.103, 18.318], [0.29, 2.108, 22.35], [5.539, 3.228, 22.055], [7.11, 6.76, 16.084], [2.202, 3.583, 14.822], [0.302, 1.819, 20.244], [5.542, 0.702, 21.868], [9.039, 4.694, 23.449], [0.287, 0.734, 23.821], [3.794, 1.737, 16.654], [5.519, 0.532, 16.495], [4.953, 4.6, 17.926], [4.453, 6.834, 13.177], [3.637, 4.311, 12.846], [0.343, 4.532, 20.118], [1.388, 9.296, 13.822], [5.514, 5.47, 16.227], [9.357, 1.787, 18.025], [2.079, 7.11, 18.157], [5.531, 9.567, 17.875], [4.559, 0.998, 11.939], [8.732, 5.585, 16.169], [3.583, 6.322, 15.944], [10.369, 10.239, 11.792], [8.706, 9.62, 17.67], [0.138, 4.351, 15.864], [4.142, 8.416, 14.37], [1.779, 5.73, 16.436], [10.138, 3.137, 13.555], [0.17, 6.913, 16.34], [5.624, 2.059, 18.283], [0.157, 8.357, 17.996]]}, "structure_after_r2SCAN": {"cell_angstrom": [10.5, 10.5, 29.0], "elements": "O Si O O O O O O O O O O O Si Si Si O O Si Si O O O O Si Si O Si Si O Si O Si O O O O Si O Si Si O O O Si O O O O O Si O O O O O O O Si O Si O Si O O Si Si Si Si O O O O Hf O O O Hf O O O Hf O O Hf O O Hf Hf O O Hf O O O O Hf O O O O Hf Hf O Hf O Hf Hf O Hf O O O Hf O O Hf O O Hf O O O Hf Hf O Hf O O O O Hf Hf O O Hf O O O O O Hf O O Zr O O O O Hg Zr O O O Zr Zr O O O O Hg Zr O O O Zr", "tags": "1001100011101111001100100000111001101100011111010110100111100001110011001211212221112211222111111221212222212112122211212211211122122112211122211111111111111111111111", "positions_angstrom": [[7.791, 8.837, 12.414], [8.002, 7.991, 6.009], [7.133, 3.147, 7.38], [7.988, 6.482, 9.396], [1.038, 6.373, 10.399], [8.863, 3.274, 5.472], [6.727, 7.056, 5.622], [1.797, 2.548, 8.459], [10.105, 7.593, 12.283], [8.561, 6.075, 18.124], [3.487, 5.67, 10.857], [3.029, 1.208, 6.545], [2.988, 8.051, 9.752], [7.095, 9.814, 13.569], [9.076, 3.972, 12.941], [3.269, 5.441, 12.442], [7.755, 9.486, 5.347], [6.931, 1.698, 5.123], [3.31, 2.919, 14.009], [0.294, 2.443, 14.865], [6.109, 5.636, 7.755], [7.339, 0.576, 7.483], [0.215, 2.063, 10.599], [2.779, 5.827, 8.361], [5.842, 5.8, 6.168], [6.678, 1.872, 8.25], [9.803, 2.257, 7.928], [6.895, 0.259, 5.925], [4.407, 8.793, 9.436], [1.86, 6.255, 12.863], [0.498, 6.278, 11.93], [10.271, 7.116, 8.14], [10.006, 3.238, 6.609], [2.105, 0.274, 11.383], [5.314, 2.757, 11.395], [5.298, 10.439, 5.927], [3.575, 1.418, 13.436], [6.689, 3.415, 10.832], [10.113, 4.796, 7.055], [2.876, 5.554, 6.761], [8.895, 7.682, 8.798], [7.136, 2.248, 9.741], [7.896, 3.529, 11.908], [6.278, 0.42, 12.758], [9.22, 8.781, 11.666], [8.476, 4.66, 14.249], [8.03, 8.326, 7.594], [6.256, 4.865, 10.226], [1.516, 6.285, 6.176], [5.972, 9.3, 14.695], [0.604, 0.47, 10.836], [4.183, 9.732, 8.092], [8.396, -0.212, 14.366], [0.881, 2.665, 5.96], [4.234, 6.1, 6.037], [9.102, 8.666, 10.048], [0.329, 0.894, 15.338], [4.76, 9.847, 10.608], [2.552, 6.488, 9.808], [3.01, 3.944, 6.567], [10.464, 6.344, 6.716], [6.355, 4.455, 5.353], [4.367, 0.51, 7.13], [10.112, 4.937, 12.155], [0.585, 0.212, 9.197], [6.407, 6.162, 9.246], [2.219, 2.569, 6.879], [7.271, 3.165, 5.767], [0.436, 1.842, 8.977], [5.506, 7.542, 9.417], [9.401, 7.14, 5.71], [5.075, 1.674, 8.033], [7.365, 1.125, 19.991], [8.632, 9.026, 23.417], [4.512, 3.416, 14.908], [2.227, 8.949, 17.859], [5.131, 7.562, 22.024], [6.833, 7.325, 18.243], [1.632, -0.215, 21.837], [1.632, 2.31, 22.026], [6.882, -0.181, 23.793], [8.889, -0.428, 16.255], [8.834, 3.456, 18.162], [1.491, 0.946, 18.076], [6.881, 6.444, 22.314], [3.38, 5.07, 23.785], [7.318, 8.749, 19.508], [3.406, 2.056, 18.442], [1.632, 9.027, 23.419], [3.383, 7.878, 23.845], [8.63, -0.22, 21.834], [8.657, -0.402, 19.794], [6.735, 3.67, 19.526], [6.878, 3.454, 16.546], [3.304, 3.582, 19.974], [6.897, 6.145, 20.104], [7.099, 2.047, 18.186], [3.382, -0.18, 23.789], [1.632, 7.56, 22.026], [3.166, 8.683, 20.136], [5.132, 5.036, 21.832], [1.627, 4.869, 19.786], [3.381, 1.195, 22.318], [8.631, 2.305, 22.029], [5.132, 3.779, 23.414], [6.878, 2.63, 23.844], [3.38, 6.446, 22.316], [8.593, 4.809, 19.765], [6.88, 7.878, 23.841], [3.466, 7.55, 18.621], [3.114, 0.976, 20.084], [-0.117, 2.627, 23.844], [7.042, 0.55, 16.603], [5.132, 9.028, 23.417], [8.633, 7.557, 22.026], [-0.121, 5.068, 23.794], [-0.044, 2.272, 18.623], [3.347, 6.115, 20.168], [8.635, 5.029, 21.833], [1.728, -0.493, 19.759], [1.626, 5.034, 21.835], [3.382, 2.629, 23.844], [1.602, 3.568, 18.01], [1.762, -0.298, 16.4], [-0.119, 6.44, 22.319], [-0.159, 6.183, 20.039], [5.028, 4.721, 19.735], [2.905, 9.094, 15.082], [-0.118, 7.876, 23.845], [6.881, 5.071, 23.785], [0.104, 9.007, 16.447], [1.631, 3.778, 23.417], [6.88, 1.192, 22.319], [-0.12, 8.951, 19.29], [5.06, 6.157, 18.238], [-0.118, 1.192, 22.318], [5.131, 2.312, 22.023], [6.757, 6.033, 16.205], [1.868, 3.035, 14.877], [-0.05, 0.934, 20.198], [5.134, -0.214, 21.837], [8.632, 3.777, 23.418], [-0.121, -0.183, 23.789], [3.477, 0.87, 16.48], [5.229, -0.182, 16.548], [4.512, 3.712, 17.857], [4.54, 5.96, 13.244], [2.993, 3.871, 12.723], [-0.05, 3.646, 20.07], [2.221, 9.766, 13.207], [5.16, 4.736, 16.292], [9.063, 0.814, 17.97], [1.698, 6.27, 18.149], [5.094, 8.594, 17.569], [4.677, 0.966, 11.808], [8.416, 4.755, 16.26], [3.258, 5.686, 15.948], [10.105, 10.138, 11.797], [8.321, 8.395, 17.149], [-0.261, 3.383, 16.04], [4.467, 7.607, 14.431], [1.517, 4.913, 16.426], [10.0, 2.689, 13.492], [-0.119, 6.015, 16.293], [5.237, 1.204, 18.213], [-0.293, 7.417, 17.926]]}, "run_times": ["melt and quench of 2 cells with the learned potential PET-MAD, 64 runs (166 atoms): 2,075 to 6,027 s each on 4 vCPUs (AMD EPYC, Intel Xeon).", "r²SCAN relaxation, 120 runs (166 atoms): 161 to 1,134 s each on 16 vCPUs (AMD EPYC, Intel Xeon).", "HSE06 single point, 3 runs (166 atoms): 475 to 554 s each on 16 vCPUs (AMD EPYC)."]}